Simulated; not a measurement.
{"formula": "BaIrO5", "space_group": "P-1", "property": "band gap", "method": {"name": "HSE06, without phonons or spin–orbit coupling", "program": "dft", "known_error": "We have no test on such magnets, and in our tests on 44 magnetic insulators of 3d metals HSE06 missed the measured gap by 0.7 eV on average."}, "notes": ["Whether the gap is direct is judged in the zone of the magnetic cell, which is twice as large as the crystal's primitive cell and folds its bands.", "In our tests on eight semiconductors of Ru or Ir, HSE06's gaps were 0.3 eV wider than measured on average, and r²SCAN's were the nearer in six.", "HSE06 with spin–orbit coupling isn't set up here for magnets.", "Spin–orbit coupling, which is left out, may change this gap.", "An atomic sphere holds only a third to three quarters of a 4d or 5d ion's spin.", "The remaining notes are on the crystal's structure and ground state.", "The ground state's two gaps alone don't show whether spin–orbit coupling has inverted the bands.", "r²SCAN can choose the wrong magnetic order, or give one to a crystal that really has none."], "caution": "Some of these results are doubtful; see the notes after them.", "values": {"band_gap_eV": 1.45, "gap_type": "indirect", "least_direct_gap_eV": 1.53, "band_gap_with_spin_orbit_eV": null, "sizes_of_the_largest_moments_within_atomic_spheres_μB": {"O": 0.46, "Ir": 0.3}}, "structure": {"cell": {"a": 4.829, "b": 5.958, "c": 6.913, "alpha": 78.86, "beta": 83.51, "gamma": 89.91}, "sites": [["Ba", "2i", 0.1154, 0.2105, 0.1823], ["Ir", "2i", 0.4539, 0.6832, 0.3132], ["O", "2i", 0.1787, 0.7108, 0.1503], ["O", "2i", 0.2614, 0.8355, 0.4815], ["O", "2i", 0.2837, 0.396, 0.4865], ["O", "2i", 0.343, 0.0675, 0.8244], ["O", "2i", 0.3587, 0.5126, 0.8224]], "relaxed_in": "r²SCAN", "starting_structure": "a calculated one from the Alexandria database"}, "ground_state": {"method": "r²SCAN", "program": "dft", "energy_above_hull_meV_per_atom": 127, "band_gap_eV": 0.15, "band_gap_with_spin_orbit_eV": 0.12, "magnetic_order": "antiferromagnetic"}, "notes_on_the_results": {"notes": ["HSE06 can hold up moments and open a false gap in a compound of a 4d or 5d metal that is really a metal, as many ruthenates and molybdates are."]}, "run_times": {"this_property": ["HSE06 single point with band energies, 2 runs (28 atoms, 3×3×3 k-mesh, spin-polarised): 2.0 min (bands at 8 k-points) and 2.1 min (bands at 14 k-points) on 16 vCPUs (AMD EPYC)."]}}